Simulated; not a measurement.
{"series": "Substitutional As at the Lomer edge dislocation in diamond-cubic elements", "what_changes": "the host", "about": "These values are gathered from the members' own records, and the series may have further members that aren't given here. A pair of members is compared in the methods that have both. The methods disagree on it if two put it in opposite orders, each by more than any stated margin, and it's otherwise too close to tell if one is within that margin. Signs are counted likewise. A percentage is null where the mean size is within the margin. Agreement between methods doesn't show that they're right.", "quantities": [{"quantity": "the binding energy at the best place found, with the Fermi level at mid-gap unless a note says otherwise, in eV (positive for attraction)", "methods_and_checks": ["Plane-wave PAW DFT, on periodic arrays of dislocations 1 to 4 nm apart. r²SCAN relaxed the structures, and the other methods are single points. This kind of calculation missed its small check against measurements. In Si, r²SCAN binds neutral O 44% and neutral B 90% more strongly than measured, and neutral Au 53% more weakly, though measurements average over sites. A weaker check of sites, mostly against images of nitride alloys, passed with 9 of 10: in eight cases in GaN, AlN and diamond (four from one experiment) r²SCAN puts the solute on the observed side of the core, as its size alone would, and in GaN it picks the dislocation that gathers more Al, but not the one that gathers more Mg. Binding energies in other hosts, and the charge levels, are unchecked."], "members": [{"member": "diamond", "note": "Its charge is +1 at the core and +1 in the perfect crystal. Its record lists doubts.", "r²SCAN": 4.98, "HSE06": 4.99, "dielectric-dependent r²SCAN hybrid": 5.03}, {"member": "Si", "note": "Its charge is +1 at the core and +1 in the perfect crystal. Its record lists doubts.", "r²SCAN": 0.32, "HSE06": 0.33, "dielectric-dependent r²SCAN hybrid": 0.33}, {"member": "Ge", "note": "Its charge is +1 at the core and +1 in the perfect crystal. Its Fermi level is 12% of the way up the gap. In r²SCAN the clean cell would itself take up charge at that Fermi level, so the neutral line isn't the true reference there. Its record lists other doubts.", "r²SCAN": 0.44, "HSE06": 0.47, "dielectric-dependent r²SCAN hybrid": 0.45}], "agreement": {"margin": 0.03, "all methods": {"on_each_member's_sign": {"agree": 3, "disagree": 0}, "on_each_pair's_order": {"agree": 3, "disagree": 0}}, "HSE06 against r²SCAN": {"on_each_member's_sign": {"agree": 3, "disagree": 0}, "on_each_pair's_order": {"agree": 3, "disagree": 0}, "mean_difference": 0.0167, "mean_absolute_difference_as_percent_of_the_mean_size": 0.9, "mean_absolute_difference_in_changes_between_members_as_percent_of_their_mean_size": 0.4}, "dielectric-dependent r²SCAN hybrid against r²SCAN": {"on_each_member's_sign": {"agree": 3, "disagree": 0}, "on_each_pair's_order": {"agree": 3, "disagree": 0}, "mean_difference": 0.0233, "mean_absolute_difference_as_percent_of_the_mean_size": 1.2, "mean_absolute_difference_in_changes_between_members_as_percent_of_their_mean_size": 0.9}}}]}